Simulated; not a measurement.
{"formula": "Zr4O", "space_group": "R-3", "property": "relaxed structure and formation energy", "method": {"name": "r²SCAN", "program": "dft", "known_error": "On compounds other than oxides and halides in our tests, it missed measured formation enthalpies by 0.06 eV per atom and volumes by 1.6% on average. Its competing phases and elements may have used one too. Put on one zero, their energies agreed within 0.13 meV per atom in nine of ten, but about one magnetic run in fifty ended in another state."}, "notes": ["A learned potential took the relaxation's first steps, and DFT finished it. No distortion of lower symmetry was looked for, except any that an order of spins or orbitals brings, so the crystal may be unstable against one.", "The hull is built from a list of measured and predicted phases of these elements, in the same method. Most of those were relaxed by a learned potential and then loosely by DFT, which in a few left the potential's cell as it was.", "In our tests the cohesive energies of 22 transition metals missed by 0.4 eV per atom on average, and a compound carries its elements' errors in proportion.", "The states at the Fermi level are averaged over about 0.1 eV.", "A label such as Zr1 counts that element's sites, in the structure's order.", "The formation energy is relative to ω-Zr (lower in r²SCAN than its usual form) and O₂ molecules.", "Our list of phases has no other structure of this formula, so none was compared.", "The relaxed crystal is itself among the listed phases, one from the Materials Project."], "structure": {"cell": {"a": 5.653, "c": 31.114}, "sites": [["Zr", "18f", 0.0011, 0.3302, 0.2076], ["Zr", "18f", 0.0016, 0.3427, 0.3747], ["O", "3a", 0, 0, 0], ["O", "6c", 0, 0, 0.25]], "relaxed_in": "r²SCAN", "before_relaxation": {"source": "a calculated one from the Materials Project", "space_group": "R-3", "cell": {"a": 5.651, "c": 31.126}, "sites": [["Zr", "18f", 0.0006, 0.33, 0.2076], ["Zr", "18f", 0.0015, 0.3424, 0.3747], ["O", "3a", 0, 0, 0], ["O", "6c", 0, 0, 0.2499]]}}, "values": {"formation_energy_eV_per_atom": -1.219, "energy_above_hull_meV_per_atom": 0, "cohesive_energy_eV_per_atom": 6.34, "band_gap_eV": 0.0, "states_at_fermi_level_per_eV_per_atom": 0.34, "unenhanced_sommerfeld_coefficient_mJ_per_K2_per_mol_of_atoms": 0.8, "density_g_per_cm3": 6.61, "volume_Å3_per_atom": 19.13, "magnetic_order": "none", "dimensions_of_bonding": 3, "is_polar": false, "nearest_neighbours_Å": {"Zr–O": 2.27}, "neighbours": {"Zr1": "1 O at 2.28 Å and 12 Zr at 3.16 to 3.29 Å", "Zr2": "2 O at 2.27 Å (134° apart) and 12 Zr at 3.18 to 3.35 Å", "O1": "6 Zr at 2.27 Å [OZr₆ octahedron]", "O2": "6 Zr (3 at 2.27 and 3 at 2.28 Å) [OZr₆ octahedron]"}, "lowest_mixture_of_other_formulas": [{"formula": "Zr3O", "space_group": "R-3c", "share_of_atoms": 0.533, "formation_energy_eV_per_atom": -1.52, "structure_is_from": "the Materials Project"}, {"formula": "Zr6O", "space_group": "P-31c", "share_of_atoms": 0.467, "formation_energy_eV_per_atom": -0.875, "structure_is_by_analogy": true}], "energy_above_that_mixture_meV_per_atom": 0}, "notes_on_the_results": {"notes": ["No lower state came from starting with parallel spins."]}, "run_times": {"relaxation_and_ground_state": ["The learned potential PET-MAD, first guess at the structure, which DFT may not use (15 atoms): 18 s on 4 vCPUs (Intel Xeon).", "r²SCAN single point (15 atoms, 32 k-points, spin-polarised): 12 s on 4 vCPUs (AMD EPYC).", "r²SCAN single point, 4 runs (15 atoms): from 6 s (196 k-points, light settings) to 13 s (392 k-points) on 16 vCPUs (AMD EPYC), summing to 38 s.", "r²SCAN relaxation (15 atoms, 196 k-points, 4 steps): 10 s on 16 vCPUs (AMD EPYC).", "r²SCAN single point with band energies (15 atoms, 196 k-points, bands at 148 k-points): 17 s on 16 vCPUs (AMD EPYC).", "Together these used 19 vCPU-minutes."]}}